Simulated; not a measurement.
{"formula": "Li3Cr2ZrS6", "space_group": "C2/m", "property": "relaxed structure and formation energy", "method": {"name": "r²SCAN", "program": "dft", "known_error": "On magnetic metals in our tests, it missed measured formation enthalpies by 0.08 eV per atom and volumes by 2% on average. Its competing phases and elements may have used any of our builds. Put on one zero, their energies agreed within 0.13 meV per atom in nine of ten, but about one magnetic run in fifty ended in another state."}, "notes": ["A learned potential took the relaxation's first steps, and DFT finished it. No distortion of lower symmetry was looked for, except any that an order of spins or orbitals brings, so the crystal may be unstable against one.", "The hull is built from a list of measured and predicted phases of these elements, in the same method. Most of those were relaxed by a learned potential and then loosely by DFT, which in a few left the potential's cell as it was.", "In our tests the cohesive energies of 22 transition metals missed by 0.4 eV per atom on average, and a compound carries its elements' errors in proportion.", "The states at the Fermi level are averaged over about 0.1 eV.", "A label such as Li1 counts that element's sites, in the structure's order.", "The formation energy is relative to bcc Li, antiferromagnetic bcc Cr, ω-Zr (lower in r²SCAN than its usual form) and orthorhombic S₈.", "Our list of phases has no other structure of this formula, so none was compared.", "Without a U, r²SCAN can turn an insulating sulfide or selenide with moments into a metal, as r²SCAN did GaV₄S₈ in our tests, though most such metals had no gap in HSE06 either.", "r²SCAN can give a metal moments that are too large, or that the real one lacks, and can choose the wrong order."], "structure": {"cell": {"a": 6.186, "b": 10.812, "c": 6.385, "beta": 108.4}, "sites": [["Li", "2a", 0, 0, 0], ["Li", "4g", 0, 0.333, 0], ["Cr", "4h", 0, 0.1686, 0.5], ["Zr", "2d", 0, 0.5, 0.5], ["S", "4i", 0.2363, 0, 0.7342], ["S", "8j", 0.2456, 0.1703, 0.266]], "relaxed_in": "r²SCAN", "before_relaxation": {"source": "a calculated one from the Alexandria database", "space_group": "C2/m", "cell": {"a": 6.075, "b": 10.518, "c": 6.457, "beta": 108.33}, "sites": [["Li", "2a", 0, 0, 0], ["Li", "4g", 0, 0.3367, 0], ["Cr", "4h", 0, 0.1669, 0.5], ["Zr", "2d", 0, 0.5, 0.5], ["S", "4i", 0.2241, 0, 0.7341], ["S", "8j", 0.2451, 0.1773, 0.2673]]}}, "values": {"formation_energy_eV_per_atom": -1.415, "energy_above_hull_meV_per_atom": 41, "cohesive_energy_eV_per_atom": 4.34, "band_gap_eV": 0.0, "states_at_fermi_level_per_eV_per_atom": 0.42, "unenhanced_sommerfeld_coefficient_mJ_per_K2_per_mol_of_atoms": 1.0, "density_g_per_cm3": 3.35, "volume_Å3_per_atom": 16.88, "magnetic_order": "antiferromagnetic", "kind_of_order_is_decided_in_this_method": true, "net_moment_μB_per_formula_unit": 0.0, "dimensions_of_bonding": 3, "is_polar": false, "nearest_neighbours_Å": {"Cr–S": 2.44, "Zr–S": 2.54, "Li–S": 2.57}, "neighbours": {"Li1": "6 S (2 at 2.57 and 4 at 2.64 Å) [LiS₆ octahedron, angles 85 to 95°]", "Li2": "6 S (2 at 2.58 and 4 at 2.66 Å) [LiS₆ octahedron, angles 85 to 94°]", "Cr": "6 S (2 at 2.44, 2 at 2.50 and 2 at 2.51 Å) [CrS₆ octahedron]", "Zr": "6 S (2 at 2.54 and 4 at 2.57 Å) [ZrS₆ octahedron]", "S1": "2 Cr at 2.51 Å, 1 Zr at 2.54 Å and 3 Li (1 at 2.57 and 2 at 2.66 Å)", "S2": "2 Cr at 2.44 and 2.50 Å, 1 Zr at 2.57 Å and 3 Li (1 at 2.58, 1 at 2.64 and 1 at 2.66 Å)"}, "shortest_distances_of_other_pairs_Å": {"Cr–Cr": 3.56, "Li–Li": 3.58, "Cr–Zr": 3.58, "Li–Cr": 3.65, "Li–Zr": 3.67}, "lowest_mixture_of_other_formulas": [{"formula": "LiCrS2", "space_group": "P-3m1", "share_of_atoms": 0.667, "formation_energy_eV_per_atom": -1.299, "structure_is_from": "the Materials Project"}, {"formula": "LiZrS2", "space_group": "P6_3/mmc", "share_of_atoms": 0.333, "formation_energy_eV_per_atom": -1.772, "structure_is_from": "Alexandria"}], "energy_above_that_mixture_meV_per_atom": 41}, "notes_on_the_results": {"notes": ["Through its 6 S, each Li shares edges with 6 Li, 4 Cr and 2 Zr, and corners with 4 Cr and 2 Zr. Through its 6 S, Cr shares edges with 6 Li, 3 Cr and 3 Zr, and corners with 6 Li. Through its 6 S, Zr shares edges with 6 Li and 6 Cr, and corners with 6 Li.", "Its Fermi level lies about 0.2 eV above a gap of about 1.5 eV, with 2 electrons between them for every 24 atoms."]}, "run_times": {"relaxation_and_ground_state": ["The learned potential PET-OMat, first guess at the structure, which DFT may not use (12 atoms): 10 s on 4 vCPUs (Intel Xeon).", "r²SCAN single point (12 atoms, 60 k-points, spin-polarised): 11 s on 4 vCPUs (Intel Xeon).", "r²SCAN single point, 18 runs (spin-polarised): from 6 s (12 atoms, 180 k-points, light settings) to 54 s (24 atoms, 256 k-points) on 16 vCPUs, summing to 5.5 min.", "r²SCAN relaxation, 2 runs (spin-polarised): 28 s (24 atoms, 108 k-points, 6 steps) and 44 s (12 atoms, 192 k-points, 14 steps) on 16 vCPUs (Intel Xeon).", "r²SCAN single point with band energies (24 atoms, 256 k-points, bands at 200 k-points, spin-polarised): 55 s on 16 vCPUs (Intel Xeon).", "Together these used 2.0 vCPU-hours."]}}